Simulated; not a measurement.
{"formula": "Fe5Ni6Ga", "space_group": "Immm", "property": "Bader charges", "method": {"name": "r²SCAN, with Bader's analysis of the density", "program": "our DFT code", "known_error": "In our tests on over 100 crystals, our DFT code's and VASP's mean charges of an element differed by 0.01 e in the median, and by about 0.3 e at most, in perchlorates, where our DFT code's match a calculation with all the electrons."}, "notes": ["Sites are numbered by element in the order of the structure's list, and are given only where an element's atoms differ by 0.05 e or more.", "A Bader charge is not an oxidation state: in a salt it's usually smaller, and in an alloy it also counts how the atoms share the space.", "Our own script averages the atoms' charges, and gives any maximum of the density on a bond between two like atoms of a non-metal or metalloid to those atoms.", "Electrons between the atoms, as in an electride, count as an atom's unless the density has a maximum there.", "The remaining notes are on the crystal's structure and ground state.", "r²SCAN puts the magnetic metals Cr, Fe and Co too low in energy beside many of their compounds, so one that has been made can seem unstable, most of all where that element is among its competing phases.", "r²SCAN can give a metal moments that are too large, or that the real one lacks, and can choose the wrong order."], "values": {"mean_charges_e": {"Fe": 0.34, "Ni": -0.33, "Ga": 0.24}, "charges_of_unlike_sites_e": {"Fe1": 0.35, "Fe2": 0.37, "Fe3": 0.31}, "mean_basin_volumes_Å3": {"Fe": 10.7, "Ni": 11.8, "Ga": 11.7}}, "structure": {"cell": {"a": 3.604, "b": 6.95, "c": 10.857}, "sites": [["Fe", "2a", 0, 0, 0], ["Fe", "4i", 0, 0, 0.3242], ["Fe", "4j", 0.5, 0, 0.1604], ["Ni", "4h", 0, 0.2423, 0.5], ["Ni", "8l", 0, 0.2534, 0.1679], ["Ga", "2d", 0.5, 0, 0.5]], "relaxed_in": "r²SCAN", "starting_structure": "a calculated one from the Alexandria database"}, "ground_state": {"method": "r²SCAN", "program": "our DFT code", "energy_above_hull_meV_per_atom": 16, "magnetic_order": "ferromagnetic"}, "run_times": {"this_property": ["Our DFT code, r²SCAN single point with Bader charges (12 atoms, 675 k-points, spin-polarised): 86 s on 16 vCPUs (Intel Xeon)."]}}